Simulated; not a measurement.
{"formula": "RbCa2Cl5", "space_group": "Immm", "property": "orbital make-up of the electronic states", "method": {"name": "r²SCAN+rVV10, with Löwdin's projections of the states", "program": "our DFT code", "known_error": "In our tests on 61 crystals, our DFT code and VASP agreed within 0.05 eV on a centre and 1 point on a share nine times in ten, but another choice of orbitals often changes a share by 10 to 60% of itself, and typically moves a centre by 0.1 eV, or by 0.3 for an early metal's d and 0.7 for a metal's p."}, "notes": ["Our DFT code projects the states on free atoms' orbitals, made orthogonal by Löwdin's method, and our own script averages over energy, so counts and shares are approximate.", "A shell's centre is the mean energy of the middle 80% of its filled states, over all its element's atoms, and its marks are the means around their 10% and 90% points. Its count includes its share of the bonds, so a formally empty shell has one too.", "Energies are from the valence-band top, and states are counted down to −17 eV. A shell may have gaps between its marks, so its centre is a mean and needn't be a level. Weight in a distant band can pull a mark far out, and the centre too.", "The shares of the highest filled and the lowest empty state are means over any states that are degenerate with them. Those within 0.3 eV can differ, since a flatter band nearby can outweigh that state.", "The rest of the states lies in shells that aren't named, such as most elements' outer s, or in no orbital, as between the atoms. Most metals' empty p shells aren't projected on, so their neighbours' counts and shares take in part of that weight.", "The empty d shell of Ca is projected on for the shares, and not for the counts.", "The d shell of Ca is wide enough to take in part of the neighbours' states, so its weight in the filled states can be too high.", "These states are calculated without spin–orbit coupling, which would split Rb 4p.", "The remaining notes are on the crystal's structure and ground state.", "The gap of a halide in r²SCAN+rVV10 is typically 25 to 35% too narrow, by our tests."], "values": {"filled_shells": {"Rb 4p": {"electrons_per_atom": 6.0, "centre_eV": -9.09, "lower_mark_eV": -9.2, "upper_mark_eV": -9.0}, "Cl 3p": {"electrons_per_atom": 5.8, "centre_eV": -1.6, "lower_mark_eV": -2.6, "upper_mark_eV": -0.4}}, "shares_within_0.3_eV_of_the_valence_band_top_percent": {"Cl 3p": 97, "Ca 3d": 2, "the rest": 1}, "shares_within_0.3_eV_of_the_conduction_band_bottom_percent": {"Ca 3d": 70, "Cl 3p": 5, "the rest": 25}, "shares_of_the_highest_filled_state_percent": {"Cl 3p": 99, "Ca 3d": 1}, "shares_of_the_lowest_empty_state_percent": {"Ca 3d": 67, "Cl 3p": 4, "the rest": 29}}, "structure": {"cell": {"a": 4.18, "b": 6.97, "c": 14.549}, "sites": [["Rb", "2a", 0, 0, 0], ["Ca", "4j", 0.5, 0, 0.3156], ["Cl", "2d", 0.5, 0, 0.5], ["Cl", "8l", 0, 0.2612, 0.3436]], "relaxed_in": "r²SCAN+rVV10", "starting_structure": "a calculated one from the Alexandria database"}, "ground_state": {"method": "r²SCAN+rVV10", "program": "our DFT code", "energy_above_hull_meV_per_atom": 20, "magnetic_order": "none"}, "notes_on_the_results": {"notes": ["The highest energy at which Rb 4p holds most of the states is −8.96 eV, and the next band begins 5.70 eV above that."]}, "run_times": {"this_property": ["Our DFT code, r²SCAN+rVV10 single point with density of states, 2 runs (8 atoms, 6×6×6 k-mesh, 14×14×14 k-mesh for the density of states): 14 s each on 16 vCPUs (AMD EPYC).", "Of these, the runs added for the analysis of the shells (methods run: r²SCAN+rVV10) used 3.7 vCPU-minutes.", "Of these, the runs added for the analysis of the band edges (methods run: r²SCAN+rVV10) used 3.7 vCPU-minutes.", "A calculation may also rest on runs that weren't added for it."]}}